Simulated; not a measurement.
{"formula": "Rh3SiB", "space_group": "P2_1/m", "property": "relaxed structure and formation energy", "method": {"name": "r²SCAN", "program": "dft", "known_error": "On alloys and other crystals with few anions or none in our tests, it missed measured formation enthalpies by 0.05 eV per atom and volumes by 1.5% on average. Its competing phases and elements may have used any of our builds. Put on one zero, their energies agreed within 0.13 meV per atom in nine of ten, but about one magnetic run in fifty ended in another state."}, "notes": ["A learned potential took the relaxation's first steps, and DFT finished it. No distortion of lower symmetry was looked for, except any that an order of spins or orbitals brings, so the crystal may be unstable against one.", "The hull is built from a list of measured and predicted phases of these elements, in the same method. Most of those were relaxed by a learned potential and then loosely by DFT, which in a few left the potential's cell as it was.", "In our tests the cohesive energies of 22 transition metals missed by 0.4 eV per atom on average, and a compound carries its elements' errors in proportion.", "The states at the Fermi level are averaged over about 0.1 eV.", "A label such as Rh1 counts that element's sites, in the structure's order.", "Our list of phases has no other structure of this formula, so none was compared."], "values": {"formation_energy_eV_per_atom": -0.561, "energy_above_hull_meV_per_atom": 64, "cohesive_energy_eV_per_atom": 6.0, "band_gap_eV": 0.0, "states_at_fermi_level_per_eV_per_atom": 0.51, "unenhanced_sommerfeld_coefficient_mJ_per_K2_per_mol_of_atoms": 1.21, "density_g_per_cm3": 9.61, "volume_Å3_per_atom": 12.02, "magnetic_order": "none", "dimensions_of_bonding": 3, "is_polar": false, "nearest_neighbours_Å": {"Rh–B": 2.04, "Rh–Si": 2.37}, "neighbours": {"Rh1": "3 B (1 at 2.10 and 2 at 2.35 Å), 3 Si (2 at 2.54 and 1 at 2.60 Å) and 6 Rh at 2.72 to 2.94 Å", "Rh2": "1 B at 2.04 Å, 3 Si (1 at 2.39 and 2 at 2.40 Å) and 8 Rh at 2.72 to 2.89 Å", "Rh3": "3 B (1 at 2.12 and 2 at 2.55 Å), 3 Si (1 at 2.37 and 2 at 2.68 Å) and 8 Rh at 2.83 to 2.97 Å", "Si": "9 Rh at 2.37 to 2.68 Å", "B": "7 Rh at 2.04 to 2.55 Å and 2 B at 2.08 Å"}, "shortest_distances_of_other_pairs_Å": {"Si–Si": 3.73}, "lowest_mixture_of_other_formulas": [{"formula": "Rh5B4", "space_group": "P6_3/mmc", "share_of_atoms": 0.45, "formation_energy_eV_per_atom": -0.413, "structure_is_from": "the Materials Project"}, {"formula": "Rh2Si", "space_group": "Pnma", "share_of_atoms": 0.3, "formation_energy_eV_per_atom": -0.748, "structure_is_from": "the Materials Project"}, {"formula": "Rh3Si2", "space_group": "P-3m1", "share_of_atoms": 0.25, "formation_energy_eV_per_atom": -0.858, "structure_is_from": "the Materials Project"}], "energy_above_that_mixture_meV_per_atom": 64}, "structure": {"cell": {"a": 5.793, "b": 3.729, "c": 6.013, "beta": 112.29}, "sites": [["Rh", "2e", 0.0539, 0.25, 0.2345], ["Rh", "2e", 0.3147, 0.25, 0.9222], ["Rh", "2e", 0.6529, 0.25, 0.421], ["Si", "2e", 0.6775, 0.25, 0.8235], ["B", "2e", 0.0473, 0.25, 0.582]], "relaxed_in": "r²SCAN", "before_relaxation": {"source": "a calculated one from the Alexandria database", "space_group": "P2_1/m", "cell": {"a": 5.814, "b": 3.763, "c": 6.078, "beta": 112.03}, "sites": [["Rh", "2e", 0.0553, 0.25, 0.236], ["Rh", "2e", 0.3142, 0.25, 0.9223], ["Rh", "2e", 0.6543, 0.25, 0.4207], ["Si", "2e", 0.6787, 0.25, 0.8234], ["B", "2e", 0.0501, 0.25, 0.5824]]}}, "notes_on_the_results": {"notes": ["The formation energy is relative to fcc Rh, diamond Si and α-rhombohedral B.", "No lower state came from starting with parallel or opposed spins."]}, "run_times": {"relaxation_and_ground_state": ["The learned potential PET-MAD, first guess at the structure, which DFT may not use (10 atoms): 12 s on 4 vCPUs (AMD EPYC).", "r²SCAN single point, 5 runs (10 atoms): from 9 s (294 k-points, light settings) to 15 s (72 k-points, spin-polarised) on 4 vCPUs (AMD EPYC), summing to 58 s.", "r²SCAN single point, 9 runs: from 8 s (10 atoms, 770 k-points) to 25 s (20 atoms, 144 k-points, spin-polarised, light settings) on 16 vCPUs (AMD EPYC), summing to 1.9 min.", "r²SCAN relaxation (10 atoms, 320 k-points, 8 steps): 15 s on 16 vCPUs (AMD EPYC).", "r²SCAN single point with band energies (10 atoms, 378 k-points, bands at 514 k-points): 9 s on 16 vCPUs (AMD EPYC).", "Together these used 42 vCPU-minutes."]}}